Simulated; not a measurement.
{"formula": "SrO", "space_group": "Fm-3m", "property": "point defect", "of": {"defect": "interstitial Li"}, "method": {"name": "HSE06 supercell at one k-point, with the atoms held where r²SCAN left them after a search in PBEsol, and corrected for its size", "program": "VASP 6.6.1, with our DFT code for the band gap and the permittivities, and pydefect 0.10.1 for the correction", "known_error": "This sort of defect wasn't checked systematically, but donors' levels deeper than 0.1 eV were 0.3 eV from measured ones on average, and anion vacancies' 0.5 eV."}, "notes": ["Charges from +1 to −1 were calculated, in a supercell of 54 atoms whose images lie 10.9 Å apart. There, at one mean-value k-point, away from Γ, VASP relaxed three defect structures with PBEsol, and then, with r²SCAN, the best at each charge that the defect held. A relaxation stops, often at its first step in the second functional, once it is predicted to gain under 4 meV more in the first or 8 meV in the second, and that gain is counted. One that runs out of steps may have up to 50 meV left. The size correction (after Kumagai and Oba) uses a static permittivity of 17.0.", "Only the nearest neighbours are listed, so longer bonds may be left out.", "The remaining notes are on the crystal's structure and ground state.", "The gap in r²SCAN is typically 20 to 30% too narrow, by our tests."], "caution": "Some of these results are doubtful; see the notes after them.", "values": {"host_band_gap_eV": 4.8, "stable_charges": [1, 0], "transition_levels": [{"charges": "+1/0", "above_valence_band_eV": 4.77, "below_conduction_band_eV": 0.02, "kind": "shallow donor"}]}, "structure": {"cell": {"a": 5.16}, "sites": [["Sr", "4a", 0, 0, 0], ["O", "4b", 0.5, 0.5, 0.5]], "relaxed_in": "r²SCAN", "starting_structure": "a measured one from the Crystallography Open Database"}, "ground_state": {"method": "r²SCAN", "program": "our DFT code", "energy_above_hull_meV_per_atom": 0, "magnetic_order": "none"}, "notes_on_the_results": {"notes": ["VASP then ran HSE06 on two of the defect's structures and on the perfect cell, with the atoms held. Those are the states that were stable in r²SCAN or might become so, and the hybrid hasn't tested any other charge. The valence-band top is the perfect cell's highest level, moved by r²SCAN's step from its k-point to the true top, and the gap of 4.8 eV is HSE06's by our DFT code.", "As the Fermi level rises through the gap, the defect's charge goes from +1 to 0. (+1/0) is shallow: no deeper state of its electron was found, and a hydrogen-like model with a calculated band mass of 0.51 free-electron masses binds it by roughly 0.024 eV. No negative state was found to be stable in the gap.", "Counting from the valence-band top, the study from r²SCAN's energies, in the same gap, has (+1/0) shallow, about 0.024 eV from the conduction-band bottom by a hydrogen-like model.", "At a charge of +1, it has 4 O at 2.04 Å and 4 Sr at 2.44 Å.", "In HSE06 some of the charge is in a band at a charge of 0, so that state is left out.", "These further numbers aren't settled. A state at a charge of 0 isn't counted, since some of the charge is in a band. If it is counted, then by HSE06's own states, at +1 and 0, (+1/0) lies 0.09 eV inside the conduction band. The energy of so spread an electron depends on the cell. At its one k-point, the perfect crystal's lowest empty level lies 0.40 eV above the conduction-band bottom, and the electron gains up to 0.14 eV by exchange with itself.", "A shallow level's depth isn't the hybrid's own, since the model takes its mass and permittivity from the study in r²SCAN. HSE06 often makes so wide a gap too narrow, by a few tenths of an eV or, in the widest, by over 2 eV, so levels may lie further from one edge or both than is given, and one just inside the true gap may be missed.", "The remaining notes are on the crystal's structure and ground state.", "Learned potentials relaxed some other structures of this formula and put them higher, and DFT didn't calculate them, so one may still be lower."]}, "run_times": {"this_property": ["Our DFT code, r²SCAN single point (2 atoms, 7×7×7 k-mesh): 2 s on 4 vCPUs (AMD EPYC).", "Our DFT code, HSE06 single point with band energies (2 atoms, 5×5×5 k-mesh, bands at 2 k-points): 4 s on 16 vCPUs (AMD EPYC).", "Our DFT code, r²SCAN single point with band energies (2 atoms, 8×8×8 k-mesh, bands at 4 k-points): 2 s on 4 vCPUs (AMD EPYC).", "Our DFT code, r²SCAN DFPT Γ-point phonons, permittivity and Born charges with their ground state (2 atoms, 7×7×7 k-mesh, 7×7×7 k-mesh for the density and further k-points of its own for the field's response): 7 s on 4 vCPUs (AMD EPYC).", "pydefect, finite-size charge corrections, 4 runs: 2 s each on 4 vCPUs, summing to 8 s.", "Its runs, timed or not, include those on the perfect crystal, and the semilocal search for the defect's structures."]}}